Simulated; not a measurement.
{"material": "amorphous Sb₂₇Ge₁₉Se₅₄", "nominal_atomic_percent": {"Ge": 19.0, "Sb": 27.0, "Se": 54.0}, "how_its_cells_were_made": "A learned potential (a NEP) cooled 6 melts of about 100 atoms (starting temperature 1200 K) at 0.7 K/ps, under 0.3 GPa, and another, PET-MAD, annealed them. VASP, in r²SCAN+rVV10 without spin, then relaxed each glass's atoms and volume at 0 K. The melts were cooled under a load, which was chosen to bring six trial glasses near their measured densities. So fast a quench leaves more disorder than a real glass has, and the composition may really crystallise or unmix.", "cells": 6, "density": {"method": "The volume that VASP's r²SCAN+rVV10 gave after the learned potential's quench.", "known_error": "It was about 4% under the measured density in 32 chalcogenide glasses and films.", "g_per_cm3": 5.02}, "thermal_conductivity": {"method": "Calculated by the harmonic theory of Allen and Feldman, in r²SCAN+rVV10 without spin, by our plane-wave PAW DFT code. That relaxed each cell's atoms again at its volume, to 0.003 eV/Å, and found its force constants by perturbation theory, at 300 eV and Γ. They were interpolated to 4×4×4 wavevectors, with the long-ranged forces of the Born charges. Those forces are left out in cell 5, and the levels there are smeared by 0.05 eV. A mode's diffusivity sums its couplings to the others by the heat flux, and we gave that sum's delta function a Gaussian's standard deviation of 0.35 to 0.37 meV, which is four spacings of the lower half of the modes. The modes have Bose–Einstein statistics, and the structure is frozen at every temperature. Anharmonicity, the long free paths of sound waves, any electrons' heat and a film's interfaces are left out.", "known_error": "It usually reads low, and it failed its check on changes. For about 35 chalcogenide glasses and films at room temperature, it gave a median of about 0.75 of the measured value, and 0.6 to 1.15 for eight in ten. Most bulk selenides read about 0.7, as did Ge₂Sb₂Te₅, the best-measured film, while one laboratory's films and two Te-rich glasses mostly read high. It followed the changes among bulk Ge–Ga–Se glasses, but among like tellurides it did worse than assuming none. Other temperatures are unchecked, and many such glasses soften or crystallise below 600 K.", "numerical_tests": "In tests on about ten chalcogenide cells, another k-point moved the value at 300 K by up to 4%, and the recommended 500 eV by about 1% at most. Leaving out the Born charges' forces lowered it by 2 to 6%. VASP's force constants, with our own sum, gave 7% more in one cell. Twice the atoms moved GeSe₂'s by −1 ± 3%.", "at_300_k_w_per_m_k": 0.162, "its_standard_error_over_the_cells": 0.004, "by_cell_at_300_k_w_per_m_k": {"1": 0.168, "2": 0.162, "3": 0.153, "4": 0.155, "5": 0.156, "6": 0.176}, "thermal_diffusivity_at_300_k_mm2_per_s": 0.12, "by_temperature_w_per_m_k": {"100 K": 0.147, "150 K": 0.156, "200 K": 0.159, "250 K": 0.161, "300 K": 0.162, "400 K": 0.163, "500 K": 0.163, "600 K": 0.164}, "notes_on_the_results": {"cautions": ["Cell 5: Its response to a field was very uneven, or off by over 10% by the program's estimate, so it was run again without the field."]}}, "minimum_thermal_conductivity": {"method": "Cahill and Pohl's formula, for comparison, with the speeds of sound from Voigt's averages of VASP's r²SCAN+rVV10 elastic constants. For those a learned potential proposed how the ions follow a strain.", "known_error": "It reads high. For about 35 chalcogenides, the value at 300 K was a median 1.3 times the measured one, and 1.1 to 2.1 for eight in ten. Such cells' Young's moduli average about 14% under the measured ones, so the speeds are probably a little low.", "longitudinal_and_transverse_speeds_km_per_s": [2.38, 1.31], "at_300_k_w_per_m_k": 0.29, "at_high_temperature_w_per_m_k": 0.29}, "thermodynamics": {"method": "Our harmonic sums over the same r²SCAN+rVV10 modes of our DFT code, at constant volume.", "known_error": "They weren't checked against measurements. They leave out anharmonicity, expansion, the glass transition and the configurational entropy.", "heat_capacity_j_per_g_k": {"100 K": 0.206, "150 K": 0.24, "200 K": 0.255, "250 K": 0.263, "300 K": 0.268, "400 K": 0.273, "500 K": 0.275, "600 K": 0.276}, "vibrational_entropy_at_300_k_j_per_k_and_mole_of_atoms": 43.0, "zero_point_energy_mev_per_atom": 23.8}, "vibrations": {"method": "Our sums over the same harmonic r²SCAN+rVV10 modes and Allen–Feldman diffusivities of our DFT code, with the cells pooled. A participation ratio is 1 where all atoms share a mode's energy equally.", "known_error": "They weren't checked against measurements. In four cells of various glasses, VASP's wavenumbers agreed within about 5 cm⁻¹ (root mean square). So small a cell describes the lowest band poorly, and overstates a localised mode's participation ratio.", "columns": ["per cent of the modes", "their mean diffusivity in mm²/s", "per cent of the conductivity at 300 K", "their mean participation ratio at Γ", "per cent of the infrared intensity at Γ, by the Born charges of cells 1, 2, 3, 4 and 6"], "by_wavenumber_per_cm": {"0 to 20": [2.2, 0.503, 9.8, 0.36, 0.5], "20 to 40": [8.6, 0.301, 22.3, 0.47, 2.5], "40 to 60": [11.5, 0.219, 21.7, 0.48, 4.0], "60 to 80": [12.3, 0.158, 16.8, 0.47, 5.4], "80 to 100": [11.1, 0.12, 11.4, 0.43, 8.3], "100 to 120": [8.1, 0.081, 5.6, 0.35, 7.3], "120 to 140": [4.9, 0.045, 1.9, 0.17, 6.7], "140 to 160": [5.4, 0.035, 1.6, 0.14, 9.4], "160 to 180": [6.5, 0.047, 2.5, 0.18, 14.8], "180 to 200": [8.4, 0.049, 3.3, 0.2, 13.0], "200 to 220": [7.9, 0.034, 2.2, 0.16, 8.1], "220 to 240": [3.9, 0.014, 0.4, 0.08, 4.4], "240 to 260": [2.5, 0.012, 0.2, 0.06, 4.9], "260 to 280": [3.1, 0.01, 0.2, 0.06, 4.9], "280 to 300": [2.7, 0.007, 0.1, 0.05, 4.9], "300 to 320": [0.7, 0.002, 0.0, 0.04, 0.8], "320 to 340": [0.1, 0.001, 0.0, 0.02, 0.1]}}, "dielectric_response": {"method": "Perturbation theory in r²SCAN+rVV10 by our DFT code, on one shifted k-point, with the ions' part from the harmonic modes at Γ. One soft mode can dominate that part in a cell, so these are medians over cells 1, 2, 3, 4 and 6.", "known_error": "These weren't checked against measurements, and defect levels in a quenched cell's gap can inflate them. In 99 chalcogenide cells the electronic constant was a median 6% above that of a method in VASP, and the static one 9%. In cells 1, 2, 3, 4 and 6, the program warned that the k-points may be too few for this response.", "electronic_dielectric_constant": 11.2, "static_dielectric_constant": 25.2, "mean_born_charges_e": {"Ge": 2.26, "Sb": 2.33, "Se": -1.99}}, "run_times": ["r²SCAN+rVV10 relaxation, perturbation theory with a field and Allen–Feldman sums in our DFT code, 6 runs (98 to 102 atoms): 953 to 1,167 s each on 16 vCPUs (AMD EPYC).", "r²SCAN+rVV10 relaxation, perturbation theory and Allen–Feldman sums in our DFT code (98 atoms): 846 s on 16 vCPUs (AMD EPYC)."]}